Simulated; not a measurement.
{"fragment": "MoCp(CO)2(NO)", "formula": "MoC7H5NO3", "covered_by": "H*, 20 in the cell, or 11.4 a nm²", "abbreviations": {"Cp": "cyclopentadienyl, C5H5"}, "face": "Mo(110)", "about": "Part of a network of reactions for the thermal atomic layer deposition of Mo on itself. The slab was cut from the crystal at rev-vdW-DF2's lattice (a = 3.149 Å), and is 6.7 Å thick, with its lowest 50% of atoms held. In rev-vdW-DF2's tests of this slab with Cl, CO and an adatom, a finer k-mesh than the energies' moved an energy of adsorption by up to 0.03 eV (1.5%), a wider cell (where the site was the same) by 0.02 eV (0.8%), and more held layers by 0.02 eV (0.9%), where the percentages are of those energies' mean size. ", "method": "Plane-wave PAW DFT in our DFT code. rev-vdW-DF2 made the structures and vibrations, from starts that learned potentials proposed, and r²SCAN+rVV10, optB88-vdW and RPBE are single points on those structures. optB88-vdW is close kin to rev-vdW-DF2, so their agreement shows little. RPBE has no dispersion, so it binds large fragments too weakly, to the slab and to each other. A star marks what is adsorbed. Energies are electronic, with no zero-point energy unless they say so. PET-MAD ran with D3 dispersion. The slab is Mo100, with its lowest 50 atoms held, in a cell of 1.75 nm² by 25 Å, with a dipole correction. Its k-mesh is 2×2 shifted for structures and 3×3 for energies, which are extrapolated from a Gaussian smearing of 0.2 eV. Each energy had a search for lower electronic states. rev-vdW-DF2's also tested for a magnet, and the other methods have spin only where it found one. In a bond or a structure the slab's atoms are marked (s) and the layer's (l), and z is from the slab's highest atom under the layer alone. Atoms count as bonded within 1.22 times the sum of their covalent radii plus 0.1 Å, and hollows of different stacking aren't told apart. Wavenumbers are with the slab held still, so by the reduced mass the stretch of a bond to one of its atoms is too low, by up to about half where that atom is much the lighter. The layer is held still too, so the stretch of a heavy atom's bond to one of its light atoms can be several times too low. The layer's copies are spectators, and whatever the equation names is added to them. Every structure has that same count, which stay whole on the slab but are arranged anew, and its energy is taken against the layer alone, as its own search arranged it, which needn't be the lowest way. What is added can squeeze the spectators into the rest of a small cell, which can cost more than on a wide face at this coverage. Only a metal atom that is added, bare or in a complex, may bond to spectators, and not if one of its ligands is their like. Any other bond to one counts as another species, and so as another step. Whether such a layer would form, or last at a process's temperature, isn't tested here.", "the_layer_alone_in_rev-vdW-DF2": {"copies_by_their_bonds": {"H to 3 Mo": 20}}, "known_errors": ["Against 9 binding energies of H, O and small molecules on Ru, Rh and Ir, derived from measurements, the mean absolute error was 0.33 eV (29% of the mean size) in rev-vdW-DF2, 0.49 (43%) in r²SCAN+rVV10, 0.33 (29%) in optB88-vdW and 0.29 (25%) in RPBE. In rev-vdW-DF2, all of them were too strong. RPBE's error is mostly that of NH₃ and two alkanes, which it binds too weakly or not at all. In rev-vdW-DF2, 7 differences between them of over 0.2 eV (0.61 on average) were 25% off, and 100% had the right sign. So rev-vdW-DF2 missed our pass mark (0.2 eV and 25%, with differences under 50% off and 85% right in sign). Trends between faces are barely tested. No measured case had a halogen, a precursor or a large ligand, or was on Mo or a compound.", "In all 26 whole reactions that were checked against tabulated enthalpies (of metal halides, carbonyls and RuO₄), all four methods put the way from the gaseous precursor to the film too far uphill, by a mean 1.6 to 1.9 eV a molecule (47% to 57% of the mean size). Their spread doesn't show this error, and how it's shared among the steps is unknown.", "That check is of clean faces. Among spectators only two values were checked, water's binding among O on Ru and CO's barrier to burning among O on Rh (with 0.44 of a layer, against the measured 0.5), and the mean absolute error was 0.18 eV (20% of the mean size) in rev-vdW-DF2, 0.33 (37%) in r²SCAN+rVV10, 0.18 (21%) in optB88-vdW and 0.27 (30%) in RPBE. These are too few for a pass.", "A lower arrangement may exist. A fragment that is no step's reactant has seldom had such a start.", "Of 161 random states and tops on covered faces, a search twice as long from another seed found one lower by over 0.1 eV for 29 (18%), by 1.12 eV at most, and only a higher one for 25. It found one for 1 of the 2 that had none.", "In 14 random cases with no spin in the narrower cells, VASP's r²SCAN+rVV10 gave the saddles' heights over their two ends within 0.008 eV of this program's on average (1.0% of their mean size), and 0.04 eV at worst."], "search": "The learned potential PET-MAD relaxed 56 starts, and then 32 changes to the lowest. The starts brought the free molecule down onto the layer or into a hole in it, or took its poses from the clean face, so a lower form may lie behind a barrier. Another learned potential relaxed the lowest again. DFT relaxed 4 of the proposed structures.", "reaction": "MoCp(CO)2(NO)(g) → MoCp(CO)2(NO)*", "its_energy_eV": {"covered": {"rev-vdW-DF2": -5.33, "r²SCAN+rVV10": -6.0, "optB88-vdW": -5.11, "RPBE": -2.59, "range": "3.41 eV, 72% of their mean size (0.89 eV without RPBE)", "signs": "agree"}, "clean": {"rev-vdW-DF2": -6.14, "r²SCAN+rVV10": -6.77, "optB88-vdW": -5.96, "RPBE": -3.51}}, "rise_from_the_clean_face_eV": {"rev-vdW-DF2": 0.81, "r²SCAN+rVV10": 0.77, "optB88-vdW": 0.84, "RPBE": 0.92, "range": "0.15 eV, 18% of their mean size (0.07 eV without RPBE)", "signs": "agree"}, "entrance": "PET-MAD pressed the molecule through the layer onto the slab and lifted it off in several ways, and DFT relaxed only the highest point of the lowest one or two, with the height of its centre held and springs that keep its bonds from stretching far, which can raise it. A point whose layer then moved by over 0.8 Å is passed over, so the easiest way in may be lower. It lay 3.2 Å from the slab, and at -0.35 eV against the free molecule in rev-vdW-DF2. So no clear barrier over the gas was seen, but the potential may hide one further in.", "in_rev-vdW-DF2": {"bonded": "Mo to 3 Mo; C to 3 Mo (×2); O to 2 Mo (×2); O to 1 Mo; N to 3 Mo", "bonded_on_the_clean_face": "Mo to 3 Mo; C to 3 Mo (×2); O to 2 Mo (×2); O to 1 Mo; N to 3 Mo", "bonds_to_the_slab_Å": {"Mo1–Mo(s)": [2.79, 2.94, 2.95], "C12–Mo(s)": [2.22, 2.25, 2.34], "O13–Mo(s)": [2.13, 2.31], "C14–Mo(s)": [2.24, 2.37, 2.4], "O15–Mo(s)": [2.17], "N16–Mo(s)": [2.1, 2.17, 2.31], "O17–Mo(s)": [2.09, 2.27]}, "own_bonds_Å": {"Mo1–C2": 2.35, "Mo1–C4": 2.34, "C2–C4": 1.43, "Mo1–C6": 2.34, "C4–C6": 1.43, "Mo1–C8": 2.35, "C6–C8": 1.43, "Mo1–C10": 2.35, "C2–C10": 1.43, "C8–C10": 1.43, "Mo1–C12": 2.0, "C12–O13": 1.35, "Mo1–C14": 2.0, "C14–O15": 1.27, "Mo1–N16": 2.0, "N16–O17": 1.46}, "bader_charge_e": -2.65, "bader_charges_e": {"Mo1": 1.41, "C2": -0.13, "C4": -0.12, "C6": -0.12, "C8": -0.12, "C10": -0.12, "C12": -0.24, "O13": -1.07, "C14": 0.01, "O15": -1.08, "N16": -0.8, "O17": -0.69}, "work_function_eV": {"the_layer_alone": 4.84, "with_it": 4.29}, "wavenumbers_cm-1": "48 60 68 136 146 147 197 230 263 291 319 325 343 352 364 374 390 405 434 469 485 535 557 594 600 621 734 805 814 824 825 833 901 905 999 1000 1047 1052 1081 1109 1247 1345 1348 1363 1414 1415 3134 3137 3147 3149 3158", "to_the_nearest_spectators_Å": ["O15–H(l) 2.32", "O15–H(l) 2.33", "O13–H(l) 2.86"], "structure_Å": "Mo1 0.00 0.00 2.42; C2 1.23 -0.60 4.33; H3 2.19 -1.09 4.22; C4 1.00 0.81 4.37; H5 1.77 1.58 4.31; C6 -0.40 1.04 4.48; H7 -0.90 2.00 4.51; C8 -1.05 -0.24 4.51; H9 -2.12 -0.40 4.56; C10 -0.04 -1.24 4.41; H11 -0.21 -2.31 4.36; C12 1.61 0.72 1.47; O13 2.94 0.79 1.74; C14 -1.53 1.10 1.74; O15 -2.52 1.75 2.20; N16 -0.22 -1.67 1.35; O17 0.20 -3.04 1.65; Mo(s) -1.76 -0.70 0.15; Mo(s) 0.99 -0.73 -0.09; Mo(s) 0.05 1.85 0.14; Mo(s) 2.75 1.90 -0.07; Mo(s) 3.71 -0.59 0.05; Mo(s) -2.76 1.91 0.05; Mo(s) -0.93 -3.34 -0.08; Mo(s) 1.76 -3.35 0.03; H(l) -2.28 3.76 1.06; H(l) -4.33 0.85 1.05; H(l) 3.17 3.55 1.04"}, "doubts": ["Some of these results are doubtful; see the notes after them."], "notes_on_the_results": {"doubts": ["In rev-vdW-DF2 2 of 4 starts of MoCp(CO)2(NO)* didn't stay as they were. The lowest of those became MoCpN(CO)2* + O*, 3.44 eV below the given state, which may be short-lived.", "In rev-vdW-DF2 2 of 4 starts of MoCp(CO)2(NO)* on the clean face didn't stay as they were. The lowest of those became MoCpN(CO)2* + O*, 3.82 eV below the given state, which may be short-lived.", "On PET-MAD 39 of 112 starts of MoCp(CO)2(NO)* on the clean face broke up, so it may split as it lands. Its state is only the lowest that stayed whole."]}, "run_times": ["a search for a fragment's layers with the learned potential PET-MAD (142 atoms): 2,122 s on 16 vCPUs (AMD EPYC).", "anneals by molecular dynamics, and relaxations with a learned potential, and not DFT (120 atoms): 104 s on one shared H100.", "relaxations with a learned potential, and not DFT, 2 runs (120 to 137 atoms): 1 to 2 s each on one shared H100.", "rev-vdW-DF2 relaxation of a slab in our DFT code, 8 runs (120 to 137 atoms): 72 to 2,458 s each on 16 vCPUs (AMD EPYC, Intel Xeon).", "rev-vdW-DF2 single point on a slab in our DFT code, with a search for lower electronic states, 5 runs (120 to 137 atoms): 46 to 956 s each on 16 vCPUs (AMD EPYC).", "a search for a fragment's poses with the learned potential PET-MAD (117 atoms): 1,291 s on 16 vCPUs (AMD EPYC).", "a search for a fragment's poses among spectators with the learned potential PET-MAD (137 atoms): 1,432 s on 16 vCPUs (AMD EPYC).", "r²SCAN+rVV10 single point on a slab in our DFT code, with a search for lower electronic states, 4 runs (120 to 137 atoms): 276 to 429 s each on 16 vCPUs (AMD EPYC).", "optB88-vdW single point on a slab in our DFT code, with a search for lower electronic states, 4 runs (120 to 137 atoms): 72 to 404 s each on 16 vCPUs (AMD EPYC, Intel Xeon).", "RPBE single point on a slab in our DFT code, with a search for lower electronic states, 4 runs (120 to 137 atoms): 81 to 337 s each on 16 vCPUs (AMD EPYC, Intel Xeon).", "rev-vdW-DF2 force constants of an adsorbate by finite differences in our DFT code, 3 runs (137 atoms): 1,295 to 1,374 s each on 16 vCPUs (AMD EPYC, Intel Xeon).", "rev-vdW-DF2 relaxation with a molecule's height held in our DFT code, with the learned potential PET-MAD choosing the steps, 2 runs (137 atoms): 998 to 1,429 s each on 16 vCPUs (Intel Xeon).", "a run of our DFT code that needed more memory, 2 runs (120 to 137 atoms): 216 to 703 s each on 16 vCPUs (AMD EPYC, Intel Xeon).", "rev-vdW-DF2 single point on a slab in our DFT code, with a search for lower electronic states, 2 runs (120 to 137 atoms): 296 to 478 s each on 32 vCPUs (AMD EPYC, Intel Xeon)."]}